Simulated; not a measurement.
{"formula": "PdAu3Sn4", "space_group": "P2/c", "property": "relaxed structure and formation energy", "method": {"name": "r²SCAN", "program": "dft", "known_error": "On alloys and other crystals with few anions or none in our tests, it missed measured formation enthalpies by 0.05 eV per atom and volumes by 1.5% on average. Its competing phases and elements may have used any of our builds. Put on one zero, their energies agreed within 0.13 meV per atom in nine of ten, but about one magnetic run in fifty ended in another state."}, "notes": ["A learned potential took the relaxation's first steps, and DFT finished it. No distortion of lower symmetry was looked for, except any that an order of spins or orbitals brings, so the crystal may be unstable against one.", "The values with spin–orbit coupling rest on a further run, with no atom moved. All the others leave it out.", "The hull is built from a list of measured and predicted phases of these elements, in the same method. Most of those were relaxed by a learned potential and then loosely by DFT, which in a few left the potential's cell as it was.", "In our tests the cohesive energies of 22 transition metals missed by 0.4 eV per atom on average, and a compound carries its elements' errors in proportion.", "The states at the Fermi level are averaged over about 0.1 eV.", "A label such as Au1 counts that element's sites, in the structure's order.", "The formation energy is relative to fcc Pd (ferromagnetic in r²SCAN, unlike the real metal; the moments lower that metal by about 10 meV per Pd atom), fcc Au and grey Sn.", "Our list of phases has no other structure of this formula, so none was compared.", "r²SCAN puts grey tin, the reference for Sn, about 0.1 eV per atom too far below white tin, the metal (against the real difference in Mehl et al., arXiv:2010.07168). So a metal's formation energy can be about 0.1 eV too high for each Sn atom, as our fit to measured intermetallics also finds, with a wide scatter. That changes its energy above the hull only where elemental Sn is a competing phase."], "structure": {"cell": {"a": 6.95, "b": 7.165, "c": 7.281, "beta": 106.54}, "sites": [["Pd", "2e", 0, 0.1809, 0.25], ["Au", "2e", 0, 0.5767, 0.25], ["Au", "2f", 0.5, 0.3287, 0.25], ["Au", "2f", 0.5, 0.9291, 0.25], ["Sn", "4g", 0.1925, 0.1163, 0.9641], ["Sn", "4g", 0.2899, 0.3687, 0.5357]], "relaxed_in": "r²SCAN", "before_relaxation": {"source": "a calculated one from the Alexandria database", "space_group": "P2/c", "cell": {"a": 7.138, "b": 7.164, "c": 7.338, "beta": 106.92}, "sites": [["Pd", "2e", 0, 0.1797, 0.25], ["Au", "2e", 0, 0.5758, 0.25], ["Au", "2f", 0.5, 0.3308, 0.25], ["Au", "2f", 0.5, 0.9311, 0.25], ["Sn", "4g", 0.191, 0.1175, 0.9674], ["Sn", "4g", 0.2891, 0.3669, 0.5336]]}}, "values": {"formation_energy_eV_per_atom": -0.153, "energy_above_hull_meV_per_atom": 76, "cohesive_energy_eV_per_atom": 3.58, "band_gap_eV": 0.0, "states_at_fermi_level_per_eV_per_atom": 0.39, "unenhanced_sommerfeld_coefficient_mJ_per_K2_per_mol_of_atoms": 0.93, "density_g_per_cm3": 11.2, "volume_Å3_per_atom": 21.72, "magnetic_order": "none", "formation_energy_with_spin_orbit_eV_per_atom": -0.152, "band_gap_with_spin_orbit_eV": 0.0, "states_at_fermi_level_with_spin_orbit_per_eV_per_atom": 0.4, "dimensions_of_bonding": 3, "is_polar": false, "nearest_neighbours_Å": {"Pd–Sn": 2.75, "Au–Sn": 2.8}, "neighbours": {"Pd": "6 Sn (2 at 2.75, 2 at 2.79 and 2 at 2.82 Å) and 1 Au at 2.84 Å", "Au1": "6 Sn (2 at 2.81, 2 at 2.87 and 2 at 2.91 Å) and 1 Pd at 2.84 Å", "Au2": "6 Sn (2 at 2.82, 2 at 2.88 and 2 at 2.95 Å) and 1 Au at 2.86 Å", "Au3": "6 Sn (2 at 2.80, 2 at 2.86 and 2 at 3.00 Å) and 1 Au at 2.86 Å", "Sn1": "2 Pd at 2.75 and 2.82 Å, 4 Au at 2.81 to 3.00 Å and 1 Sn at 3.32 Å", "Sn2": "1 Pd at 2.79 Å and 5 Au at 2.80 to 2.91 Å"}, "lowest_mixture_of_other_formulas": [{"formula": "AuSn", "space_group": "P6_3/mmc", "share_of_atoms": 0.5, "formation_energy_eV_per_atom": -0.13, "structure_is_from": "the Materials Project"}, {"formula": "PdAuSn2", "space_group": "P-3m1", "share_of_atoms": 0.5, "formation_energy_eV_per_atom": -0.327, "structure_is_from": "the Materials Project"}], "energy_above_that_mixture_meV_per_atom": 76}, "notes_on_the_results": {"notes": ["No lower state came from starting with parallel spins."]}, "run_times": {"relaxation_and_ground_state": ["The learned potential PET-MAD, first guess at the structure, which DFT may not use (16 atoms): 16 s on 4 vCPUs (AMD EPYC).", "r²SCAN single point, 2 runs (16 atoms): 26 s (24 k-points, spin-polarised) and 31 s (96 k-points, light settings) on 4 vCPUs (Intel Xeon).", "r²SCAN single point, 3 runs (16 atoms): from 16 s (96 k-points, spin-polarised, light settings) to 29 s (280 k-points) on 16 vCPUs (Intel Xeon), summing to 62 s.", "r²SCAN relaxation, 2 runs (16 atoms): 49 s (120 k-points, 6 steps) and 1.9 min (280 k-points, 8 steps) on 16 vCPUs (Intel Xeon).", "r²SCAN single point with band energies (16 atoms, 150 k-points, bands at 220 k-points): 61 s on 16 vCPUs (Intel Xeon).", "r²SCAN single point with density of states (16 atoms, 60 k-points, 480-point k-mesh for the density of states): 30 s on 16 vCPUs (Intel Xeon).", "r²SCAN+SOC single point with density of states (16 atoms, 60 k-points, 480-point k-mesh for the density of states): 2.8 min on 16 vCPUs (Intel Xeon).", "Together these used 2.2 vCPU-hours."]}}